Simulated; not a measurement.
{"formula": "ScRh2B2", "space_group": "I4/mmm", "property": "Bader charges", "method": {"name": "r²SCAN, with Bader's analysis of the density", "program": "our DFT code", "known_error": "In our tests on over 100 crystals, our DFT code's and VASP's mean charges of an element differed by 0.01 e in the median, and by about 0.3 e at most, in perchlorates, where our DFT code's match a calculation with all the electrons."}, "notes": ["A Bader charge is not an oxidation state: in a salt it's usually smaller, and in an alloy it also counts how the atoms share the space.", "Our own script averages the atoms' charges, and gives any maximum of the density on a bond between two like atoms of a non-metal or metalloid to those atoms.", "Electrons between the atoms, as in an electride, count as an atom's unless the density has a maximum there."], "values": {"mean_charges_e": {"Sc": 1.69, "Rh": -0.61, "B": -0.24}, "mean_basin_volumes_Å3": {"Sc": 9.8, "Rh": 15.8, "B": 9.1}}, "structure": {"cell": {"a": 3.772, "c": 8.394}, "sites": [["Sc", "2a", 0, 0, 0], ["Rh", "4d", 0, 0.5, 0.25], ["B", "4e", 0, 0, 0.3872]], "relaxed_in": "r²SCAN", "starting_structure": "a calculated one from the Open Quantum Materials Database"}, "ground_state": {"method": "r²SCAN", "program": "our DFT code", "energy_above_hull_meV_per_atom": 39, "magnetic_order": "none"}, "run_times": {"this_property": ["Our DFT code, r²SCAN single point with Bader charges (5 atoms, 1,600 k-points): 13 s on 4 vCPUs (AMD EPYC)."]}}